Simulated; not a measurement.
{"formula": "BaPdSi", "space_group": "P2_13", "property": "Raman spectrum", "method": {"name": "harmonic modes at Γ, from force constants by perturbation theory in r²SCAN", "program": "The DFT code, with our own scripts for the modes and their symmetries", "known_error": "In our tests on 8 metals, half of 23 measured Raman lines were met within 2.1%, but three were 13 to 15% off."}, "notes": ["Only a few kinds of bond are examined in naming a mode's motion, so it may also stretch others.", "The lines' areas aren't calculated.", "The k-points can move a metal's low modes far: in our tests a denser mesh raised one by half in one metal, and made a large imaginary one real in another."], "caution": "Some of these results are doubtful; see the notes after them.", "structure": {"cell": {"a": 6.702}, "sites": [["Ba", "4a", 0.1132, 0.1132, 0.1132], ["Pd", "4a", 0.845, 0.845, 0.845], ["Si", "4a", 0.4047, 0.4047, 0.4047]], "relaxed_in": "r²SCAN", "starting_structure": "a calculated one from the Materials Project"}, "values": {"lines_allowed_by_symmetry": 14, "strongest_line_cm-1": null, "strongest_line_percent_of_area": null, "strongest_line_efficiency_1e-9_per_cm_per_sr": null, "total_efficiency_1e-9_per_cm_per_sr": null, "lines": [{"frequency_cm-1": 69, "symmetry": "E", "kinetic_energy_and_motion": "Ba 69%, Pd 25%"}, {"frequency_cm-1": 79, "symmetry": "A", "kinetic_energy_and_motion": "Ba 91%"}, {"frequency_cm-1": 85, "symmetry": "T", "kinetic_energy_and_motion": "Ba 85%"}, {"frequency_cm-1": 92, "symmetry": "T", "kinetic_energy_and_motion": "Ba 88%"}, {"frequency_cm-1": 93, "symmetry": "E", "kinetic_energy_and_motion": "Pd 59%, Ba 31%"}, {"frequency_cm-1": 97, "symmetry": "T", "kinetic_energy_and_motion": "Ba 57%, Pd 37%"}, {"frequency_cm-1": 107, "symmetry": "A", "kinetic_energy_and_motion": "Pd 91%"}, {"frequency_cm-1": 123, "symmetry": "T", "kinetic_energy_and_motion": "Pd 85%"}, {"frequency_cm-1": 142, "symmetry": "T", "kinetic_energy_and_motion": "Pd 94%"}, {"frequency_cm-1": 192, "symmetry": "A", "kinetic_energy_and_motion": "Si 98%"}, {"frequency_cm-1": 212, "symmetry": "T", "kinetic_energy_and_motion": "Si 94%"}, {"frequency_cm-1": 308, "symmetry": "E", "kinetic_energy_and_motion": "Si 84%, Pd 16%; stretches Pd–Si"}, {"frequency_cm-1": 313, "symmetry": "T", "kinetic_energy_and_motion": "Si 85%; stretches Pd–Si"}, {"frequency_cm-1": 317, "symmetry": "T", "kinetic_energy_and_motion": "Si 96%; stretches Pd–Si"}], "optical_modes_by_where_symmetry_allows_them": {"Raman": "3A + 3E", "Raman and infrared": "8T"}}, "ground_state": {"method": "r²SCAN", "program": "dft", "energy_above_hull_meV_per_atom": 0, "magnetic_order": "none"}, "notes_on_the_results": {"notes": ["In r²SCAN the crystal has no gap, so any laser would be in resonance.", "A separate calculation of its harmonic spectrum, by frozen waves, found no imaginary mode at its own wavevectors.", "The remaining notes are on the crystal's structure and ground state.", "Learned potentials relaxed some other structures of this formula and put them higher, and DFT didn't calculate them, so one may still be lower."]}, "run_times": {"this_property": ["r²SCAN DFPT Γ-point phonons with their ground state (12 atoms, 432 k-points): 16 min on 16 vCPUs (AMD EPYC)."]}}